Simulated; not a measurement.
{"material": "amorphous Ga₀.₈Si₀.₂O₁.₁₆N₀.₂₉ on monolayer MoTe₂", "family": "amorphous insulators on monolayer channels", "design": {"channel": "MoTe2", "host": "Ga", "guest": "Si", "share": 0.2, "nitrogen": 0.2}, "what": "one periodic stack of amorphous Ga₀.₈Si₀.₂O₁.₁₆N₀.₂₉ and monolayer MoTe₂, with two interfaces", "formula": "Ga56Mo12H8N22O83Si14Te24", "method": "A stack is periodic, with one perfect trigonal prismatic sheet of 12 formula units between the two faces of a film of the insulator. The film was melted and quenched alone by the learned potential PET-MAD, with every mass set to 25 u, and four hydrogens on each face, which extra anions balance (two H₂O in an oxide). Restraints kept it within 21 Å, the anions apart, and each hydrogen on an anion near its face. That potential, with D3's dispersion, laid the sheet on the film and set the stack's height. Then r²SCAN+rVV10 relaxed its atoms for up to about eight steps at Γ, and r²SCAN at one other k-point lined up the sheet and the film's middle by the potentials at their atoms. The insulator's edges are medians over 6 cells of the glass alone, which PET-MAD quenched and r²SCAN relaxed. They are from PBE0 with 1/ε∞ of exact exchange, in one snapshot of PET-MAD's zero-point and 300 K vibrations. The sheet is cut from the 2H crystal, as r²SCAN+rVV10 relaxes that. Its edges are the free sheet's in HSE06, each moved as spin–orbit coupling moves r²SCAN's. The code is our DFT code, but for the crystal, the spin–orbit shifts and the glass's ε∞, which are VASP's.", "check_against_measurements": {"summary": "This method failed its check, against 20 barriers for holes by photoemission on MoS₂ and WS₂ of one or more layers. A change of insulator was 1.31 eV off (root mean square), where 0.5 was allowed and predicting no change gives 1.28. The values were 1.0 eV off, and the worst, one each of TiO₂ and ZnO, 2.5 eV. Three changes of channel on silica were 0.95 eV off, against 0.57. Six conduction edges by internal photoemission were from 0.4 eV too low to 1.4 eV too high. These figures are from before hydrogen was tethered to the anions in the melt. The channel's gap, which the barrier for electrons subtracts, is unchecked, as are the density, the permittivity and the bonds.", "properties": {}}, "caveats": ["The barriers rest on the dipoles of the film's faces, which the potential and the assumed amount of hydrogen set, and the standard errors leave that out. The potential feels no long-range field, and nothing keeps a film unpolarised. So a stack's barriers are for the film's middle, between faces whose own can differ by 2 eV. An insulator that is grown on a sheet may meet it quite differently, and its screening of the sheet's gap isn't included.", "A stack has a gap if r²SCAN gives it over 0.3 eV at its one k-point. The others are averaged in, and the mean is unsound if they are the majority.", "By our own rule, a cell is partly crystallised if its cations' strongest Bragg peak is over half a perfect crystal's. Glassy ones have 0.15 to 0.4 of it, and some lie between.", "The hybrid's gaps of these glasses can miss those of real films by about 2 eV either way. Silica's is 9.9 eV against a measured 8.9 (Afanas'ev and Stesmans, 2000).", "The quick quench leaves defects in some films, such as molecules of water, or silicon with under four anions."], "this_stack": {"electron_barrier_ev": -0.102, "hole_barrier_ev": 3.073, "r2scan_gap_at_one_k_point_ev": 0.945}, "mean_of_all_stacks": {"electron_barrier_ev": -0.237, "hole_barrier_ev": 3.215, "percent_with_a_gap": 93.75}, "partly_crystallised": false, "strongest_bragg_peak_of_the_cations": 0.239, "closest_pair_across_without_hydrogen": {"atoms": "Te–O", "angstrom": 2.73}, "hydrogens_on_no_anion": 0, "oxygens_with_two_or_more_hydrogens": 0, "silicons_with_under_four_anions": 0, "quench_ps": 15.3, "structure_from_learned_potential": {"lattice_angstrom": [[12.271, 0.0, 0.0], [-6.135, 10.627, 0.0], [0.0, 0.0, 27.138]], "sites_fractional": [["Mo", 0.1806, 0.7093, 0.0659], ["Te", 0.8476, 0.3771, 0.9993], ["Te", 0.8472, 0.3755, 0.1316], ["Mo", 0.3484, 0.0431, 0.0652], ["Te", 0.0137, 0.7104, 0.0003], ["Te", 0.0138, 0.709, 0.1322], ["Mo", 0.1812, 0.2125, 0.0643], ["Te", 0.847, 0.8742, 0.9997], ["Te", 0.8473, 0.8778, 0.1324], ["Mo", 0.3473, 0.5436, 0.0656], ["Te", 0.0144, 0.2109, 0.9983], ["Te", 0.0143, 0.2101, 0.1311], ["Mo", 0.5151, 0.8765, 0.065], ["Te", 0.1812, 0.5441, 0.9987], ["Te", 0.1803, 0.5431, 0.1321], ["Mo", 0.5129, 0.3752, 0.066], ["Te", 0.1798, 0.042, 0.9996], ["Te", 0.1822, 0.047, 0.1303], ["Mo", 0.68, 0.7101, 0.0668], ["Te", 0.3487, 0.3783, 0.9986], ["Te", 0.3463, 0.3762, 0.1318], ["Mo", 0.8488, 0.0436, 0.0645], ["Te", 0.5147, 0.7096, 0.9999], ["Te", 0.5128, 0.7104, 0.1321], ["Mo", 0.6813, 0.2104, 0.0646], ["Te", 0.3469, 0.8751, 0.9991], ["Te", 0.3494, 0.8765, 0.1312], ["Mo", 0.8473, 0.5426, 0.0662], ["Te", 0.5134, 0.2096, 0.999], ["Te", 0.5159, 0.2087, 0.1313], ["Mo", 0.0134, 0.8761, 0.0665], ["Te", 0.6796, 0.5428, 0.0013], ["Te", 0.6803, 0.5422, 0.1326], ["Mo", 0.0147, 0.3771, 0.0652], ["Te", 0.6814, 0.0429, 0.9985], ["Te", 0.6825, 0.0443, 0.1301], ["Ga", 0.0941, 0.299, 0.7206], ["N", 0.7929, 0.825, 0.2644], ["Ga", 0.4828, 0.0848, 0.2779], ["O", 0.6176, 0.2001, 0.7418], ["O", 0.5681, 0.126, 0.3359], ["O", 0.8143, 0.5295, 0.5885], ["N", 0.5617, 0.4832, 0.7932], ["O", 0.7848, 0.0778, 0.2916], ["Ga", 0.4978, 0.6177, 0.3791], ["Si", 0.2621, 0.9473, 0.3561], ["Ga", 0.2246, 0.4285, 0.3381], ["O", 0.6876, 0.7777, 0.8289], ["O", 0.043, 0.6247, 0.7951], ["Ga", 0.326, 0.7009, 0.601], ["O", 0.6102, 0.1132, 0.2355], ["O", 0.0851, 0.3144, 0.6509], ["Ga", 0.7578, 0.2375, 0.2644], ["O", 0.6348, 0.8983, 0.5828], ["O", 0.3822, 0.9772, 0.7616], ["O", 0.8758, 0.3722, 0.4353], ["O", 0.7162, 0.282, 0.5306], ["Ga", 0.3876, 0.0858, 0.812], ["Si", 0.3837, 0.3295, 0.3723], ["N", 0.0194, 0.8053, 0.6164], ["O", 0.1852, 0.8881, 0.2079], ["O", 0.5482, 0.6366, 0.5368], ["O", 0.9946, 0.5777, 0.8997], ["O", 0.1839, 0.7406, 0.5039], ["O", 0.5765, 0.9124, 0.7237], ["O", 0.7552, 0.6992, 0.6141], ["O", 0.7535, 0.1681, 0.8116], ["N", 0.0529, 0.2061, 0.7953], ["Ga", 0.8562, 0.2358, 0.5293], ["Ga", 0.8089, 0.5606, 0.5201], ["Ga", 0.5927, 0.9181, 0.6496], ["Ga", 0.4276, 0.2466, 0.6094], ["O", 0.3622, 0.3182, 0.4319], ["N", 0.7969, 0.9609, 0.7684], ["O", 0.8101, 0.2008, 0.371], ["Ga", 0.2357, 0.0262, 0.2477], ["N", 0.875, 0.7966, 0.3515], ["Ga", 0.3955, 0.3518, 0.7957], ["Ga", 0.2986, 0.0413, 0.5236], ["N", 0.9154, 0.3311, 0.5915], ["O", 0.9136, 0.2112, 0.7185], ["O", 0.2909, 0.9317, 0.8449], ["O", 0.7082, 0.5835, 0.298], ["Ga", 0.1876, 0.2509, 0.6351], ["O", 0.4054, 0.2143, 0.5061], ["O", 0.2276, 0.0018, 0.6781], ["O", 0.2654, 0.6922, 0.8512], ["O", 0.1583, 0.9934, 0.3633], ["Ga", 0.9598, 0.8807, 0.2841], ["Si", 0.5068, 0.1578, 0.3821], ["O", 0.6174, 0.7283, 0.3371], ["O", 0.4698, 0.7402, 0.6447], ["Si", 0.8285, 0.0873, 0.3493], ["Ga", 0.8734, 0.9182, 0.3917], ["Ga", 0.739, 0.5181, 0.815], ["Ga", 0.9872, 0.7268, 0.3602], ["N", 0.6441, 0.4775, 0.4954], ["Ga", 0.5652, 0.7948, 0.5289], ["Si", 0.6746, 0.2379, 0.8007], ["O", 0.2144, 0.2408, 0.7023], ["O", 0.3766, 0.025, 0.3952], ["Ga", 0.0915, 0.5704, 0.8512], ["O", 0.6525, 0.8784, 0.4777], ["O", 0.547, 0.188, 0.8335], ["O", 0.9481, 0.5569, 0.501], ["O", 0.4976, 0.867, 0.8271], ["O", 0.3338, 0.325, 0.6003], ["O", 0.0206, 0.7523, 0.4398], ["Ga", 0.0596, 0.469, 0.2749], ["Ga", 0.9995, 0.7515, 0.7706], ["Ga", 0.3364, 0.8275, 0.8011], ["Ga", 0.8523, 0.2226, 0.6532], ["Ga", 0.0887, 0.4468, 0.6127], ["N", 0.7769, 0.0403, 0.6503], ["Si", 0.062, 0.6582, 0.4692], ["O", 0.7507, 0.9646, 0.3833], ["O", 0.4643, 0.6619, 0.7912], ["O", 0.3537, 0.0803, 0.5895], ["O", 0.4526, 0.2481, 0.3618], ["N", 0.0196, 0.9067, 0.8008], ["O", 0.1279, 0.98, 0.5165], ["Ga", 0.8712, 0.1367, 0.7859], ["O", 0.3807, 0.9653, 0.502], ["Ga", 0.106, 0.0801, 0.7943], ["O", 0.6206, 0.6948, 0.7043], ["Ga", 0.6055, 0.305, 0.4862], ["Ga", 0.2961, 0.1488, 0.715], ["O", 0.763, 0.3883, 0.8024], ["Ga", 0.8089, 0.9941, 0.5871], ["Ga", 0.771, 0.3626, 0.5921], ["Ga", 0.1736, 0.7876, 0.2615], ["O", 0.7876, 0.1507, 0.467], ["O", 0.7005, 0.3444, 0.2796], ["N", 0.9141, 0.5541, 0.351], ["O", 0.9053, 0.9186, 0.5797], ["O", 0.4739, 0.6134, 0.8905], ["Ga", 0.7749, 0.4867, 0.3121], ["N", 0.0994, 0.0479, 0.2707], ["Si", 0.7644, 0.2319, 0.424], ["O", 0.0343, 0.7825, 0.292], ["Ga", 0.5818, 0.6091, 0.8452], ["Ga", 0.8525, 0.0027, 0.7027], ["Ga", 0.0559, 0.0873, 0.5372], ["Ga", 0.6691, 0.5297, 0.6218], ["Si", 0.3367, 0.8199, 0.4947], ["Ga", 0.3329, 0.9654, 0.6383], ["O", 0.9237, 0.3341, 0.2494], ["N", 0.6181, 0.2229, 0.428], ["N", 0.3084, 0.9555, 0.2945], ["N", 0.1499, 0.4523, 0.7572], ["O", 0.1501, 0.6325, 0.256], ["Ga", 0.11, 0.6007, 0.7345], ["O", 0.1861, 0.2253, 0.5059], ["O", 0.0872, 0.417, 0.855], ["O", 0.3726, 0.5312, 0.6978], ["N", 0.8172, 0.6702, 0.7747], ["O", 0.4028, 0.778, 0.5393], ["N", 0.9308, 0.9606, 0.4548], ["Ga", 0.9751, 0.4674, 0.3856], ["O", 0.2543, 0.7945, 0.6243], ["O", 0.3721, 0.7817, 0.4432], ["N", 0.3008, 0.1689, 0.7862], ["Ga", 0.0772, 0.7095, 0.6464], ["Ga", 0.3255, 0.5844, 0.7515], ["O", 0.1075, 0.5914, 0.4269], ["O", 0.7354, 0.283, 0.655], ["O", 0.4692, 0.4701, 0.3534], ["O", 0.4052, 0.4308, 0.5119], ["Si", 0.8873, 0.7783, 0.5865], ["Ga", 0.8433, 0.8416, 0.7968], ["O", 0.9659, 0.0901, 0.352], ["Ga", 0.264, 0.6935, 0.3944], ["O", 0.4945, 0.0042, 0.6567], ["Si", 0.3271, 0.2869, 0.4883], ["Ga", 0.0701, 0.9614, 0.646], ["Ga", 0.9895, 0.8601, 0.4791], ["N", 0.9034, 0.1063, 0.5362], ["Ga", 0.4192, 0.6989, 0.8552], ["N", 0.7077, 0.5703, 0.8774], ["O", 0.5455, 0.6101, 0.4415], ["Ga", 0.6647, 0.5897, 0.7363], ["Si", 0.7352, 0.7202, 0.3142], ["O", 0.6717, 0.4808, 0.6896], ["O", 0.0747, 0.5568, 0.6615], ["O", 0.3987, 0.1697, 0.2484], ["O", 0.3297, 0.5948, 0.3683], ["O", 0.0733, 0.4332, 0.3434], ["Ga", 0.6109, 0.847, 0.7831], ["O", 0.5787, 0.886, 0.2299], ["O", 0.1179, 0.1015, 0.6035], ["Si", 0.4972, 0.63, 0.6688], ["Ga", 0.523, 0.0262, 0.7249], ["O", 0.2095, 0.4486, 0.2687], ["Si", 0.1428, 0.3683, 0.8124], ["O", 0.0728, 0.7311, 0.7141], ["Si", 0.5498, 0.5453, 0.4913], ["O", 0.4461, 0.2261, 0.6794], ["Ga", 0.3835, 0.4918, 0.5761], ["O", 0.8823, 0.7367, 0.5273], ["Ga", 0.8109, 0.0048, 0.4774], ["N", 0.2548, 0.5313, 0.5876], ["O", 0.2846, 0.7136, 0.7466], ["N", 0.241, 0.2865, 0.3471], ["Ga", 0.129, 0.1207, 0.3372], ["O", 0.5141, 0.5466, 0.6256], ["O", 0.9933, 0.9955, 0.696], ["O", 0.1963, 0.793, 0.3678], ["O", 0.2869, 0.3971, 0.8208], ["Ga", 0.6215, 0.31, 0.6888], ["Ga", 0.7158, 0.9182, 0.2627], ["O", 0.5936, 0.3557, 0.6042], ["H", 0.274, 0.5289, 0.2562], ["H", 0.5828, 0.9693, 0.2296], ["H", 0.0748, 0.0965, 0.2471], ["H", 0.4421, 0.2462, 0.2296], ["H", 0.9503, 0.4964, 0.9154], ["H", 0.2968, 0.9195, 0.8797], ["H", 0.669, 0.5013, 0.9033], ["H", 0.7844, 0.6435, 0.8933]]}, "structure_after_r2scan": {"lattice_angstrom": [[12.271, 0.0, 0.0], [-6.135, 10.627, 0.0], [0.0, 0.0, 27.138]], "sites_fractional": [["Mo", 0.238, 0.7343, 0.0656], ["Te", 0.9035, 0.3932, 0.9983], ["Te", 0.9048, 0.3964, 0.1321], ["Mo", 0.4092, 0.0629, 0.0652], ["Te", 0.0719, 0.7297, 0.998], ["Te", 0.0672, 0.7255, 0.1313], ["Mo", 0.2388, 0.2376, 0.0636], ["Te", 0.9042, 0.896, 0.9981], ["Te", 0.9061, 0.8973, 0.1329], ["Mo", 0.4101, 0.564, 0.0646], ["Te", 0.0706, 0.2303, 0.9972], ["Te", 0.0727, 0.2309, 0.1318], ["Mo", 0.5678, 0.8926, 0.0661], ["Te", 0.2388, 0.5644, 0.0], ["Te", 0.2389, 0.5634, 0.1298], ["Mo", 0.5658, 0.3919, 0.0647], ["Te", 0.238, 0.0629, 0.0004], ["Te", 0.237, 0.0664, 0.1275], ["Mo", 0.7384, 0.7357, 0.0661], ["Te", 0.4061, 0.399, 0.9966], ["Te", 0.4045, 0.397, 0.1318], ["Mo", 0.91, 0.0635, 0.065], ["Te", 0.5732, 0.7322, 0.9985], ["Te", 0.5708, 0.7291, 0.1331], ["Mo", 0.7378, 0.2323, 0.0654], ["Te", 0.4052, 0.8959, 0.9986], ["Te", 0.4043, 0.8967, 0.1331], ["Mo", 0.9078, 0.5605, 0.0642], ["Te", 0.5716, 0.2293, 0.9981], ["Te", 0.5715, 0.2307, 0.1318], ["Mo", 0.0658, 0.8908, 0.0651], ["Te", 0.7382, 0.5646, 0.0022], ["Te", 0.7377, 0.5622, 0.1301], ["Mo", 0.0679, 0.3925, 0.0649], ["Te", 0.7377, 0.0617, 0.0007], ["Te", 0.7397, 0.063, 0.1307], ["Ga", 0.0796, 0.2925, 0.7183], ["N", 0.7839, 0.797, 0.2703], ["Ga", 0.4802, 0.083, 0.2762], ["O", 0.5992, 0.1906, 0.7413], ["O", 0.5716, 0.1477, 0.3324], ["O", 0.801, 0.5229, 0.5898], ["N", 0.543, 0.4754, 0.794], ["O", 0.7663, 0.0338, 0.3017], ["Ga", 0.4945, 0.6368, 0.382], ["Si", 0.2613, 0.9586, 0.3553], ["Ga", 0.245, 0.4447, 0.3349], ["O", 0.6682, 0.7687, 0.8275], ["O", 0.0256, 0.6165, 0.7923], ["Ga", 0.3109, 0.6936, 0.6019], ["O", 0.6151, 0.1151, 0.2374], ["O", 0.0684, 0.3076, 0.6489], ["Ga", 0.7508, 0.2552, 0.2623], ["O", 0.6218, 0.8927, 0.5828], ["O", 0.3635, 0.9697, 0.7594], ["O", 0.8805, 0.3654, 0.4361], ["O", 0.7009, 0.2778, 0.5308], ["Ga", 0.3677, 0.077, 0.8101], ["Si", 0.3765, 0.3383, 0.3686], ["N", 0.0022, 0.7992, 0.6158], ["O", 0.1905, 0.886, 0.2074], ["O", 0.5306, 0.6265, 0.5378], ["O", 0.9522, 0.5673, 0.8887], ["O", 0.1774, 0.7372, 0.5075], ["O", 0.5592, 0.9042, 0.7226], ["O", 0.737, 0.6897, 0.6156], ["O", 0.7358, 0.1609, 0.8102], ["N", 0.035, 0.1982, 0.7952], ["Ga", 0.8353, 0.2269, 0.5286], ["Ga", 0.7992, 0.5524, 0.5211], ["Ga", 0.5785, 0.912, 0.6488], ["Ga", 0.4127, 0.2442, 0.6109], ["O", 0.3522, 0.3226, 0.4281], ["N", 0.7794, 0.9535, 0.7673], ["O", 0.8012, 0.192, 0.3716], ["Ga", 0.2353, 0.027, 0.2435], ["N", 0.889, 0.8073, 0.3584], ["Ga", 0.3771, 0.3448, 0.7948], ["Ga", 0.2944, 0.0416, 0.5231], ["N", 0.8978, 0.3235, 0.5911], ["O", 0.899, 0.204, 0.7176], ["O", 0.2686, 0.923, 0.8419], ["O", 0.6945, 0.5746, 0.3278], ["Ga", 0.1664, 0.2405, 0.6311], ["O", 0.3968, 0.2103, 0.5005], ["O", 0.2114, 0.9982, 0.6745], ["O", 0.2427, 0.684, 0.849], ["O", 0.157, 0.0034, 0.3616], ["Ga", 0.9557, 0.873, 0.2827], ["Si", 0.5097, 0.178, 0.3786], ["O", 0.6276, 0.7491, 0.3436], ["O", 0.4551, 0.732, 0.6446], ["Si", 0.8263, 0.0786, 0.355], ["Ga", 0.9138, 0.9417, 0.3981], ["Ga", 0.7246, 0.513, 0.8175], ["Ga", 0.9941, 0.7279, 0.3618], ["N", 0.6343, 0.4733, 0.4965], ["Ga", 0.5526, 0.7866, 0.5304], ["Si", 0.6554, 0.2296, 0.8002], ["O", 0.1962, 0.2328, 0.6989], ["O", 0.3788, 0.046, 0.3921], ["Ga", 0.0682, 0.5615, 0.8496], ["O", 0.6407, 0.8593, 0.4782], ["O", 0.5266, 0.1783, 0.8323], ["O", 0.9414, 0.5499, 0.5039], ["O", 0.4769, 0.8593, 0.8251], ["O", 0.3167, 0.3178, 0.5987], ["O", 0.0142, 0.745, 0.4437], ["Ga", 0.0586, 0.4696, 0.2794], ["Ga", 0.9818, 0.7428, 0.7694], ["Ga", 0.3153, 0.8189, 0.7992], ["Ga", 0.8359, 0.2155, 0.6524], ["Ga", 0.0717, 0.4398, 0.6113], ["N", 0.7619, 0.0351, 0.6493], ["Si", 0.0566, 0.6526, 0.4724], ["O", 0.7748, 0.9754, 0.3996], ["O", 0.4439, 0.6532, 0.7911], ["O", 0.3467, 0.0813, 0.5889], ["O", 0.4664, 0.2784, 0.3599], ["N", 0.0015, 0.8997, 0.7992], ["O", 0.1253, 0.9709, 0.5186], ["Ga", 0.8541, 0.1294, 0.7851], ["O", 0.378, 0.9645, 0.505], ["Ga", 0.0888, 0.073, 0.7936], ["O", 0.6022, 0.6844, 0.7055], ["Ga", 0.5941, 0.302, 0.4852], ["Ga", 0.2769, 0.1416, 0.7134], ["O", 0.7408, 0.3802, 0.801], ["Ga", 0.7965, 0.9917, 0.5856], ["Ga", 0.7548, 0.3557, 0.5926], ["Ga", 0.1728, 0.7875, 0.2614], ["O", 0.7595, 0.1411, 0.4676], ["O", 0.7051, 0.3718, 0.2733], ["N", 0.9233, 0.5541, 0.3524], ["O", 0.8839, 0.9079, 0.58], ["O", 0.453, 0.6095, 0.8904], ["Ga", 0.7771, 0.4903, 0.3177], ["N", 0.0912, 0.0401, 0.2662], ["Si", 0.7585, 0.2315, 0.4234], ["O", 0.032, 0.7784, 0.2927], ["Ga", 0.5597, 0.6014, 0.8457], ["Ga", 0.8388, 0.9993, 0.7018], ["Ga", 0.0362, 0.0769, 0.5261], ["Ga", 0.6537, 0.5214, 0.6229], ["Si", 0.3299, 0.8186, 0.4974], ["Ga", 0.3186, 0.9613, 0.6365], ["O", 0.9186, 0.3273, 0.26], ["N", 0.6189, 0.236, 0.4251], ["N", 0.3063, 0.9586, 0.2946], ["N", 0.1316, 0.4437, 0.7557], ["O", 0.1479, 0.6321, 0.2597], ["Ga", 0.0933, 0.5936, 0.7326], ["O", 0.176, 0.218, 0.501], ["O", 0.0688, 0.4111, 0.8534], ["O", 0.3543, 0.5224, 0.6975], ["N", 0.7999, 0.6616, 0.7753], ["O", 0.3921, 0.7716, 0.5412], ["N", 0.9379, 0.9654, 0.4658], ["Ga", 0.9824, 0.4656, 0.3875], ["O", 0.2396, 0.7899, 0.6234], ["O", 0.3678, 0.7864, 0.4453], ["N", 0.282, 0.1617, 0.7844], ["Ga", 0.0625, 0.7059, 0.6453], ["Ga", 0.3068, 0.5756, 0.7509], ["O", 0.108, 0.5935, 0.4296], ["O", 0.7186, 0.2752, 0.6551], ["O", 0.4335, 0.4844, 0.3512], ["O", 0.3936, 0.4231, 0.5107], ["Si", 0.8678, 0.7695, 0.5874], ["Ga", 0.8246, 0.8331, 0.7959], ["O", 0.9706, 0.0927, 0.3556], ["Ga", 0.2606, 0.704, 0.3956], ["O", 0.4789, 0.9973, 0.6557], ["Si", 0.3175, 0.2831, 0.484], ["Ga", 0.0532, 0.9591, 0.6414], ["Ga", 0.9849, 0.8487, 0.4846], ["N", 0.8849, 0.1013, 0.5334], ["Ga", 0.3974, 0.6928, 0.8547], ["N", 0.6811, 0.5586, 0.8788], ["O", 0.5384, 0.6032, 0.4413], ["Ga", 0.6462, 0.579, 0.7376], ["Si", 0.7423, 0.7216, 0.3271], ["O", 0.6565, 0.4724, 0.6906], ["O", 0.0604, 0.5521, 0.6595], ["O", 0.3986, 0.169, 0.2455], ["O", 0.3341, 0.62, 0.3671], ["O", 0.0859, 0.4379, 0.3465], ["Ga", 0.5927, 0.8393, 0.7825], ["O", 0.562, 0.8638, 0.2393], ["O", 0.096, 0.0947, 0.5976], ["Si", 0.4804, 0.6209, 0.6692], ["Ga", 0.5054, 0.0175, 0.7237], ["O", 0.2123, 0.4573, 0.2673], ["Si", 0.1236, 0.3606, 0.8112], ["O", 0.0565, 0.7252, 0.7126], ["Si", 0.5392, 0.5395, 0.4919], ["O", 0.4305, 0.2224, 0.6802], ["Ga", 0.3697, 0.4854, 0.5752], ["O", 0.8646, 0.7263, 0.5285], ["Ga", 0.7916, 0.9974, 0.4729], ["N", 0.2393, 0.5242, 0.5871], ["O", 0.2673, 0.7059, 0.7446], ["N", 0.2381, 0.2867, 0.3399], ["Ga", 0.1269, 0.124, 0.3297], ["O", 0.4972, 0.5367, 0.6264], ["O", 0.9786, 0.991, 0.6934], ["O", 0.1923, 0.8058, 0.372], ["O", 0.2681, 0.3895, 0.8189], ["Ga", 0.6059, 0.3022, 0.6897], ["Ga", 0.6891, 0.8756, 0.2751], ["O", 0.5783, 0.3504, 0.604], ["H", 0.2667, 0.5374, 0.2516], ["H", 0.5844, 0.9524, 0.236], ["H", 0.0641, 0.0834, 0.2409], ["H", 0.4407, 0.2376, 0.2225], ["H", 0.9248, 0.5048, 0.9144], ["H", 0.263, 0.9084, 0.8769], ["H", 0.6386, 0.4858, 0.903], ["H", 0.7549, 0.6283, 0.8975]]}, "definitions": "The barrier for holes is the channel's valence edge less the insulator's, and that for electrons is the insulator's conduction edge less the channel's. By our own rule, the glass's valence edge passes over one filled level for every 20 anions, which in oxides usually puts it 0.2 to 0.7 eV under the highest, and with nitrogen can put it further. Its conduction edge passes over up to as many empty levels that are spread over fewer than ten atoms.", "run_times": ["r²SCAN and HSE06 on the channel in our DFT code, 2 runs (3 to 12 atoms): 17 to 235 s each on 16 vCPUs (AMD EPYC, Intel Xeon).", "melt, quench and vibrations of the glass with PET-MAD, 6 runs (125 atoms): 1,916 to 2,799 s each on 4 vCPUs (AMD EPYC).", "r²SCAN relaxation of the glass in our DFT code, 6 runs (125 atoms): 270 to 774 s each on 16 vCPUs (AMD EPYC, Intel Xeon).", "levels of the glass in our DFT code, once with HSE06 and twice with dielectric-dependent PBE0, 6 runs (125 atoms): 382 to 780 s each on 16 vCPUs (AMD EPYC).", "melt and quench of the film with PET-MAD, 16 runs (183 atoms): 1,636 to 3,829 s each on 4 vCPUs (AMD EPYC, Intel Xeon).", "relaxation of the sheet on the film with PET-MAD and D3, 16 runs (219 atoms): 461 to 968 s each on 4 vCPUs (AMD EPYC, Intel Xeon).", "r²SCAN+rVV10 relaxation of the stack in our DFT code, 16 runs (219 atoms): 124 to 299 s each on 16 vCPUs (AMD EPYC, Intel Xeon)."]}